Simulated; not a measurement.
{"formula": "Sr2Nb5O9", "space_group": "P4/mmm", "property": "barrier to an atom's migration", "of": {"atom": "O", "mechanism": "vacancy", "path": "the easiest"}, "method": {"name": "r²SCAN in a supercell, on paths from nudged elastic bands in the learned potential PET-MAD", "program": "The DFT code, with UPET 0.3.1 and ASE 3.30 for the paths", "known_error": ""}, "notes": ["The barrier is the least energy, above the lowest form of one isolated vacancy, at which the hops that were found join into an endless path. The energy to make the vacancy, its binding to other defects, and zero-point motion are left out.", "The supercell has 128 atoms and repeats every 11.7 Å, with the crystal's lattice held. The vacancy is neutral, since the crystal is a metal.", "The potential's own figures come from structures that the learned potential PET-MAD relaxed and DFT didn't. The potential was trained on r²SCAN.", "An element's sites are numbered in the order in which the structure lists them.", "The search follows a limited number of forms and hops, and can miss a lower path.", "Fixed settings of the search for hops, unless a run says otherwise: BFGS relaxes the defect's forms to 0.015 eV/Å or for 150 steps, whichever comes first. Each hop is first relaxed halfway along, in up to 5 of the roomiest ways past the atoms in between. Only hops that may bear on a barrier, and a few more, get a band, by one of those ways. Another way gets one only if its middle lies below that band's top, so a lower way can be missed. A band starts with 5 to 9 images between its ends, and has springs of 1 eV/Å² and the improved tangent. FIRE moves it to 0.3 eV/Å or for 25 steps, and then, with its top image climbing and looser limits for the others, to 0.04 eV/Å or for 80 steps. A band that passes a resting place is split there. A top image that hasn't settled is then moved on its own, by BFGS. A hop is given up if its ends relax to other places, if over 0.12 eV/Å is left on its top image, or if an atom jumps over 2.2 Å between images. In a larger cell BFGS relaxes each form and saddle to 0.01 eV/Å or for 110 steps, with a saddle kept from moving along its unstable mode, or along its band if none is found. It counts as lost there if its fastest atom's distance to one of its 4 nearest neighbours changes by over 0.3 Å. Any band still running 120 minutes into the search is stopped, and so is any relaxation at 180 minutes.", "Fixed settings of the denser bands in PET-MAD: up to 12 hops that still have no saddle, and may decide the easiest path or the barrier that was asked for, get such bands from two starts, and keep the lower. Those have 7 to 35 images between their ends, whatever number the run has set, and springs of 5 eV/Å². FIRE moves them whole for up to 250 steps, and only then do their top images climb, by BFGS. They are given up 220 minutes into the search, and in this potential the search's other two limits on time are 180 minutes longer than usual."], "caution": "Some of these results are doubtful; see the notes after them.", "structure": {"cell": {"a": 4.15, "c": 12.038}, "sites": [["Sr", "2g", 0, 0, 0.1697], ["Nb", "1c", 0.5, 0.5, 0], ["Nb", "2e", 0, 0.5, 0.5], ["Nb", "2h", 0.5, 0.5, 0.3353], ["O", "1b", 0, 0, 0.5], ["O", "2f", 0, 0.5, 0], ["O", "2h", 0.5, 0.5, 0.1612], ["O", "4i", 0, 0.5, 0.3226]], "relaxed_in": "r²SCAN", "starting_structure": "a measured one from the Crystallography Open Database"}, "values": {"barrier_eV": 1.21, "path_crosses_the_crystal": "in the ab plane", "hops_calculated_in_DFT": [{"between": "O3 and O2", "length_Å": 2.84, "direction": "in the ac plane", "saddle_above_the_lowest_form_eV": 1.21}, {"between": "O2 and O2", "length_Å": 2.93, "direction": "along ⟨110⟩", "saddle_above_the_lowest_form_eV": 1.58}], "energy_above_the_lowest_form_eV": {"O3": 0.0, "O1": 0.21, "O2": 0.29}, "neighbours_of_the_moving_atom": {"at_the_limiting_saddle": "1 Nb at 1.88 Å and 2 Sr at 2.50 Å", "nearest_other_atom_there": "O at 2.77 Å", "nearest_Nb_there_had_they_not_moved": "1.76 Å", "nearest_Nb_when_it_is_on_its_lattice_site": "2 at 2.08 Å"}, "by_the_learned_potential_alone": {"barrier_without_size_correction_eV": 0.95, "energies_along_the_limiting_hop_without_size_correction_eV": [0.1, 0.36, 0.78, 0.94, 0.76, 0.84, 0.95, 0.85, 0.78], "limiting_hop_bows_by_Å": 0.3}}, "ground_state": {"method": "r²SCAN", "program": "dft", "energy_above_hull_meV_per_atom": 17, "magnetic_order": "none"}, "notes_on_the_results": {"notes": ["As the potential relaxes it in this supercell, without DFT, the vacancy is lowest at O1. It is 0.10 eV higher at O3, 0.46 eV higher at O4 and 0.77 eV higher at O2.", "The potential's figures are counted from its own lowest form, which it puts 0.10 eV below the one that is lowest in r²SCAN.", "The barrier isn't corrected for the strain between the defect and its periodic copies, which is often worth 0.1 eV. The potential's correction, from a cell of 256 atoms (16.6 Å), wasn't applied, since the potential misses r²SCAN's energy for a form or saddle here by over 0.2 eV. The potential's own barrier is about the same in both cells, at 0.95 and 0.93 eV.", "In the potential, and before any correction for the cell's size, the limiting hop has a resting place on the way, 0.19 eV below the saddle.", "On the potential's vacancy and saddle, r²SCAN found forces of 0.26 eV/Å (rms). Relaxing them in r²SCAN moved atoms by up to 0.16 Å. That took 4 steps for the vacancy and 4 steps for the saddle.", "From the top of the potential's first band for the limiting hop, the steps in DFT didn't reach a saddle. They slid to one end of the hop, 0.91 eV below the saddle. So the potential ran a new band from there to the other end, and DFT corrected its highest hump that lies over 0.5 Å from where they had ended. That is the hop's other hump, which the potential puts slightly lower, while the potential's own barrier and any second potential's figure are for the higher one. The forces, moves and steps that are given for the saddle are counted from the new band's hump. The hop's bow and any size correction are those of the first band.", "Of 14 candidate hops, the potential has a finished band for 8. The search dropped 1 of the 14 beforehand, for lying over about 5 eV halfway or for sliding to another resting place. With no correction for the cell's size, it has the limiting hop's top at 0.95 eV. The lowest hops that this calculation left to the potential are one from O3 to O4, of 2.84 Å in the ac plane, with its top at 1.74 eV; one from O3 to O3, of 4.15 Å along a, at 2.04 eV; one from O4 to O4, of 2.93 Å along ⟨110⟩, at 2.21 eV. Those with no finished band include one from O2 to O2, of 4.15 Å along a, whose roughly relaxed middle lies at 2.52 eV.", "Joining hops into one network in all three directions takes 2.63 eV, by a calculation that rests partly on structures which only the potential relaxed.", "In the supercell the potential has 0.95 eV for the saddle that limits its own easiest path, and on the same structures, with no atom moved, a second potential, PET-OMat, has 0.22 eV.", "Fixed settings of DFT's correction of a hop: it takes up to 10 quasi-Newton steps, which start from the potential's force constants and move no atom over 0.2 Å. They end once the next is predicted to change the energy by under 0.02 eV, or 0.06 after the last that is allowed, and that change is added. A saddle whose first forces reach 0.15 eV/Å (rms), or whose estimated curvature isn't negative along the mode that the steps follow, is also tested by a step off it, if any step is left. If that mode neither curves downwards nor overlaps the band's direction by 0.3 or more, the point counts as a resting place. The potential then runs a new band, which starts with 7 images between its ends, from there to each end of the hop that lies over 0.5 Å away. On each, DFT corrects the highest hump at which the moving atom lies over 0.5 Å from the resting place, in the same way, and keeps the higher result."]}, "run_times": {"this_property": ["The learned potential PET-MAD, relaxations and nudged elastic bands for a vacancy's hops, then single points of the smaller cell in PET-OMat (127 atoms, at least 8 paths, minima and saddles relaxed again with 255 atoms): 66 min on 16 vCPUs (AMD EPYC).", "The learned potential PET-MAD, finite-difference Hessian to precondition DFT's steps, 5 runs (127 atoms): 3.1 to 4.5 min each on 4 vCPUs (AMD EPYC), summing to 20 min.", "The learned potential PET-MAD, finite-difference Hessian to precondition DFT's steps (127 atoms): 1.7 min on 16 vCPUs (AMD EPYC).", "r²SCAN single point, 27 runs (127 atoms, 36 k-points): 64 s to 4.5 min each on 16 vCPUs (AMD EPYC), summing to 75 min.", "The learned potential PET-MAD, nudged elastic band from a resting place to one end of its hop (127 atoms): 5.3 min on 16 vCPUs (AMD EPYC).", "r²SCAN single point, 6 runs (127 atoms, 36 k-points): 3.5 to 9.3 min each on 16 vCPUs (Intel Xeon), summing to 29 min.", "Together these used 49 vCPU-hours."]}}